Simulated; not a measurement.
{"formula": "TaRuAs", "space_group": "F-43m", "property": "point defect", "of": {"defect": "C on As's site"}, "method": {"name": "HSE06 supercell at one k-point, with the atoms held where r²SCAN left them after a search in PBEsol, and corrected for its size", "program": "VASP 6.6.1, with our DFT code for the band gap and the permittivities, and pydefect 0.10.1 for the correction"}, "notes": ["Charges from +1 to −1 were calculated, in a supercell of 48 atoms whose images lie 10.3 Å apart. There, at one mean-value k-point, away from Γ, VASP relaxed nine defect structures with PBEsol, and then, with r²SCAN, the best at each charge that the defect held. A relaxation stops, often at its first step in the second functional, once it is predicted to gain under 4 meV more in the first or 8 meV in the second, and that gain is counted. One that runs out of steps may have up to 50 meV left. The size correction (after Kumagai and Oba) uses a static permittivity of 29.", "This method has missed carriers that trap themselves on low-spin Co in its oxides, so it may miss one on Ru here, and a level near a band edge may in truth be deeper.", "Only the nearest neighbours are listed, so longer bonds may be left out."], "values": {"host_band_gap_eV": 1.33, "stable_charges": [1, -1], "further_charges_may_be_stable": true, "transition_levels": [{"charges": "+1/-1", "above_valence_band_eV": 0.32, "below_conduction_band_eV": 1.01}]}, "structure": {"cell": {"a": 5.934}, "sites": [["Ta", "4a", 0, 0, 0], ["Ru", "4c", 0.25, 0.25, 0.25], ["As", "4b", 0.5, 0.5, 0.5]], "relaxed_in": "r²SCAN", "starting_structure": "a calculated one from the Alexandria database"}, "ground_state": {"method": "r²SCAN", "program": "our DFT code", "energy_above_hull_meV_per_atom": 0, "magnetic_order": "none"}, "notes_on_the_results": {"notes": ["VASP then ran HSE06 on three of the defect's structures and on the perfect cell, with the atoms held. Those are the states that were stable in r²SCAN or might become so, and the hybrid hasn't tested any other charge. The valence-band top is the perfect cell's highest level, moved by r²SCAN's step from its k-point to the true top, and the gap of 1.3 eV is HSE06's by our DFT code. These values leave out spin–orbit coupling, which narrows the ground state's gap by 0.02 eV.", "As the Fermi level rises through the gap, the defect's charge goes from +1 to −1. (+1/−1) lies 0.32 eV above the valence-band top and 1.01 eV below the conduction-band bottom. It takes more than one electron at once, but there the charge 0 lies 0.01 eV higher, so near that a negative U isn't shown.", "Counting from the valence-band top, the study from r²SCAN's energies, in the same gap, has (+1/−1) at 0.34 eV. Not all of that study's levels are settled.", "At a charge of −1, it has 4 Ru at 2.53 Å and 6 Ta at 2.89 to 2.92 Å, where As had 4 Ru at 2.57 Å and 6 Ta at 2.97 Å. At a charge of +1, it has 3 Ru at 2.27 to 2.31 Å and 3 Ta at 2.55 to 2.60 Å, where As had 4 Ru at 2.57 Å and 6 Ta at 2.97 Å (of which 3 Ta are now 3.43 to 3.54 Å away and 1 Ru is now 3.35 Å away), and lies 0.7 Å off the site.", "The remaining notes are on the crystal's structure and ground state.", "At its size, the gap in r²SCAN is typically 20 to 40% too narrow, by our tests, and can be under half the real one."], "on_the_method": {"known_error": "Only two deep acceptors' levels were checked, which were 0.06 and 0.13 eV deeper than measured."}}, "run_times": {"this_property": ["Our DFT code, r²SCAN single point (3 atoms, 6×6×6 k-mesh): 5 s on 4 vCPUs (Intel Xeon).", "Our DFT code, HSE06 single point with band energies (3 atoms, 7×7×7 k-mesh, bands at 4 k-points): 38 s on 16 vCPUs (AMD EPYC).", "Our DFT code, r²SCAN single point with band energies (3 atoms, 7×7×7 k-mesh, bands at 4 k-points): 4 s on 4 vCPUs (AMD EPYC).", "Our DFT code, r²SCAN DFPT Γ-point phonons, permittivity and Born charges with their ground state (3 atoms, 432 k-points, further k-points of its own for the field's response): 23 s on 4 vCPUs (AMD EPYC).", "pydefect, finite-size charge corrections, 10 runs: 2 to 3 s each on 4 vCPUs (AMD EPYC), summing to 29 s.", "Its runs, timed or not, include those on the perfect crystal, and the semilocal search for the defect's structures."]}}